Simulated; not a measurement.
{"formula": "U3Sb4", "space_group": "I-43d", "property": "orbital make-up of the electronic states", "method": {"name": "r²SCAN+rVV10, with Löwdin's projections of the states", "program": "our DFT code", "known_error": "In our tests on 61 crystals, our DFT code and VASP agreed within 0.05 eV on a centre and 1 point on a share nine times in ten, but another choice of orbitals often changes a share by 10 to 60% of itself, and typically moves a centre by 0.1 eV, or by 0.3 for an early metal's d and 0.7 for a metal's p."}, "notes": ["Our DFT code projects the states on free atoms' orbitals, made orthogonal by Löwdin's method, and our own script averages over energy, so counts and shares are approximate.", "A shell's centre is the mean energy of the middle 80% of its filled states, over all its element's atoms, and its marks are the means around their 10% and 90% points. Its count includes its share of the bonds, so a formally empty shell has one too.", "Energies are from the Fermi level, and states are counted down to −12 eV, or −17 for U 6d, Sb 5s and Sb 5p. A shell may have gaps between its marks, so its centre is a mean and needn't be a level. Weight in a distant band can pull a mark far out, and the centre too.", "In reality the 5f states of U are much changed by spin–orbit coupling and by correlation, which are left out, so their figures are only a rough guide.", "Densities of states are of both spins, and are converged to about 5%, except beside narrow peaks and in dips. Those at the Fermi level are averaged over about 0.1 eV, so beside a steep edge they take in its tail.", "The rest of the states lies in shells that aren't named, such as most elements' outer s, or in no orbital, as between the atoms. Most metals' empty p shells aren't projected on, so their neighbours' counts and shares take in part of that weight.", "The d shell of U is wide enough to take in part of the neighbours' states, so its weight in the filled states and at the Fermi level can be too high.", "These states are calculated without spin–orbit coupling, which would split Sb 5p.", "The remaining notes are on the crystal's structure and ground state.", "A partly filled 5f shell has several states in r²SCAN, and a calculation can end in one that is up to 0.1 eV per atom above the lowest, with another gap and another ranking of the magnetic orders. In our tests, r²SCAN's volumes for metals with moments on uranium ran from 4% too small to 7% too large.", "DFT can miss strong correlation in the 5f bands of uranium, so the real states at the Fermi level may be quite different.", "r²SCAN+rVV10 can give a metal moments that are too large, or that the real one lacks, and can choose the wrong order."], "caution": "The crystal's structure or ground state is in some doubt; see the notes after the results.", "structure": {"cell": {"a": 9.207}, "sites": [["U", "12a", 0.375, 0, 0.25], ["Sb", "16c", 0.079, 0.079, 0.079]], "relaxed_in": "r²SCAN+rVV10", "starting_structure": "a measured one from the Crystallography Open Database"}, "values": {"filled_shells": {"U 6d": {"electrons_per_atom": 2.7, "centre_eV": null, "lower_mark_eV": null, "upper_mark_eV": -0.6}, "U 5f": {"electrons_per_atom": 3.0, "centre_eV": -0.66, "lower_mark_eV": -1.8, "upper_mark_eV": -0.2}, "Sb 5s": {"electrons_per_atom": 1.4, "centre_eV": -9.11, "lower_mark_eV": -10.1, "upper_mark_eV": -6.8}, "Sb 5p": {"electrons_per_atom": 3.3, "centre_eV": -2.43, "lower_mark_eV": -4.2, "upper_mark_eV": -0.8}}, "states_at_the_fermi_level_per_eV_per_atom": 0.65, "mean_states_per_eV_per_atom_in_ranges_from_the_fermi_level": {"−1.5 to 0 eV": 1.41, "−0.3 to 0 eV": 1.11, "0 to 0.3 eV": 0.63, "0 to 1.5 eV": 1.44}, "shares_at_the_fermi_level_percent": {"U 5f": 60, "Sb 5p": 20, "U 6d": 17, "Sb 5s": 1, "the rest": 2}, "states_at_the_fermi_level_per_eV_per_atom_of_its_element": {"U 6d": 0.26, "U 5f": 0.91, "Sb 5s": 0.01, "Sb 5p": 0.23}}, "ground_state": {"method": "r²SCAN+rVV10", "program": "our DFT code", "energy_above_hull_meV_per_atom": 29, "magnetic_order": "ferrimagnetic"}, "notes_on_the_results": {"notes": ["Part of U 6d lies far down, among the s bands, which pull its lower mark down to −8.9 eV, and can pull its centre too, which comes out at −2.93 eV, so neither is given as a value.", "Within 1.5 eV of the Fermi level the density of states, per eV and atom and averaged over about 0.1 eV, is highest (2.99) at +1.45 eV. Within 1.5 eV of the Fermi level it is lowest (0.55) at +0.65 eV.", "The remaining notes are on the crystal's structure and ground state.", "The ground state's moments on uranium are the spins alone, without the orbital moments that spin–orbit coupling brings. The real moments on uranium, and their order, may be quite different, and in many such metals they vanish.", "In its magnetic order, a distortion strains the crystal by up to 0.3% and shifts atoms by up to 0.03 Å, which is averaged out in the structure that is given."]}, "run_times": {"this_property": ["Our DFT code, r²SCAN+rVV10 single point with density of states (14 atoms, 6×6×6 k-mesh, 10×10×10 k-mesh for the density of states, spin-polarised): 4.7 min on 16 vCPUs (AMD EPYC)."]}}